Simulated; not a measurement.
{"formula": "Li2UF5", "space_group": "Pmmn", "property": "band gap", "method": {"name": "HSE06, without phonons or spin–orbit coupling", "program": "dft", "known_error": "We have no test on such magnets, and in our tests on four magnetic dioxides of actinides HSE06 missed the measured gap by 0.3 eV on average."}, "notes": ["Whether the gap is direct is judged in the zone of the magnetic cell, which is twice as large as the crystal's primitive cell and folds its bands.", "Spin–orbit coupling, which is left out, splits a partly filled f shell, and may change this gap markedly.", "The remaining notes are on the crystal's structure and ground state.", "The ground state's moments on uranium are the spins alone, without the orbital moments that spin–orbit coupling brings. The real moments on uranium, and their order, may be quite different, or they may vanish.", "r²SCAN+U can choose the wrong magnetic order, or give one to a crystal that really has none."], "structure": {"origin_choice": 2, "cell": {"a": 3.738, "b": 11.297, "c": 4.808}, "sites": [["Li", "4e", 0.25, 0.5819, 0.0959], ["U", "2a", 0.25, 0.25, 0.3608], ["F", "2b", 0.25, 0.75, 0.9608], ["F", "4e", 0.25, 0.0854, 0.0453], ["F", "4e", 0.25, 0.6292, 0.467]], "relaxed_in": "r²SCAN+U (U = 1 eV on uranium)", "starting_structure": "a calculated one from the Alexandria database"}, "values": {"band_gap_eV": 2.81, "gap_type": "direct", "least_direct_gap_eV": 2.81, "band_gap_with_spin_orbit_eV": null, "sizes_of_the_largest_moments_within_atomic_spheres_μB": {"U": 2.53}}, "ground_state": {"method": "r²SCAN+U", "program": "dft", "energy_above_hull_meV_per_atom": 82, "band_gap_eV": 2.01, "band_gap_with_spin_orbit_eV": 1.73, "magnetic_order": "antiferromagnetic"}, "notes_on_the_results": {"notes": ["HSE06 with spin–orbit coupling isn't set up here for magnets. The change that the coupling makes in r²SCAN+U would leave a gap of 2.53 eV, but what it does to this partly filled shell there needn't hold in HSE06."]}, "run_times": {"this_property": ["HSE06 single point with band energies, 2 runs (32 atoms, 18 k-points, bands at 6 k-points, spin-polarised): 9.4 to 14 min each on 16 vCPUs (Intel Xeon).", "PBEsol+U single point, 2 runs (32 atoms, 8 k-points, spin-polarised): 10 to 14 s each on 4 vCPUs (AMD EPYC).", "PBEsol+U search for the lowest filling of the orbitals (32 atoms, 8 k-points, spin-polarised, light settings): 41 s on 4 vCPUs (AMD EPYC).", "Together these used 6.3 vCPU-hours."]}}